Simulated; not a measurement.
{"formula": "BaZn2As2", "space_group": "Pnma", "property": "the gap and the moments in HISS, a hybrid with two range separations", "method": {"name": "a middle-range hybrid, starting from the crystal as relaxed in r²SCAN", "program": "dft", "run_in": "HISS", "in_general": "HISS has exact exchange only at middle range (Lucero et al., 2012). Spin–orbit coupling and zero-point motion are left out. Allowing for those, in our tests it usually beat HSE06 in main-group semiconductors above 1.5 eV (tetrahedral ones mostly within 0.3), copper and silver halides, and wide-gap ionic crystals, though there it stays too narrow. Narrower gaps were too wide, and transition-metal oxides' by up to 3 eV. The DFT code gives the levels and the moments, and our own scripts find the band edges among them.", "caveats": ["The authors of HISS fitted its three parameters partly to the band gaps of a small set of solids, and this crystal may have been among them."]}, "notes": ["The DFT code calculated the crystal as relaxed in r²SCAN, with no atom moved, in HISS, which has exact exchange only at middle range, on PBE: at most 36%, where two electrons are 0.8 Å apart, and none where they meet or are far apart."], "values": {"band_gap_by_HISS_in_eV": 0.97, "excess_of_the_least_direct_gap_over_the_band_gap_by_HISS_in_eV": 0}, "structure": {"cell": {"a": 10.032, "b": 4.246, "c": 10.874}, "sites": [["Ba", "4c", 0.247, 0.25, 0.3262], ["Zn", "4c", 0.048, 0.25, 0.6172], ["Zn", "4c", 0.099, 0.25, 0.0505], ["As", "4c", 0.3504, 0.25, 0.0399], ["As", "4c", 0.4788, 0.25, 0.6595]], "relaxed_in": "r²SCAN", "starting_structure": "a measured one from the Crystallography Open Database"}, "notes_on_the_results": {"notes": ["Band gap (HISS): 0.97 eV, direct, at Γ. r²SCAN's own gap is 0.54 eV, and direct."]}, "run_times": {"this_calculation": ["HISS single point (20 atoms, 32 k-points): 2.6 min on 32 vCPUs (Intel Xeon)."]}}